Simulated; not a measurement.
{"step": "Ti(CH3)Cp2* → TiCp2* + CH3*", "abbreviations": {"Cp": "cyclopentadienyl, C5H5"}, "face": "Ti₅Si₃(0001)", "about": "Part of a network of reactions for the thermal atomic layer deposition of Ti5Si3 on itself. The slab was cut from the crystal at rev-vdW-DF2's lattice (a = 7.444, c = 5.105 Å), and is 7.7 Å thick, with its lowest 53% of atoms held and Si and Ti outermost. In rev-vdW-DF2 it had the lowest surface energy of 13 endings of 3 low-index faces that aren't polar, each in its smallest cell, at chemical potentials midway between those of the film's equilibria with its two neighbouring solids. It's a magnet in rev-vdW-DF2, with up to 0.3 μB on an atom, and the learned potentials that proposed its structures take no spin. In rev-vdW-DF2's tests of this slab with Cl, CO and an adatom, a finer k-mesh than the energies' moved an energy of adsorption by up to 0.005 eV (0.2%), and more held layers by 0.08 eV (3.8%), where the percentages are of those energies' mean size. The moments lie in the slab's held underside, and the calculated crystal has none. They vary by a few μB a cell with the method and the k-mesh, at little cost in energy. r²SCAN+rVV10 would make the clean slab a stronger magnet, and 10 meV an atom lower than without spin, but that state isn't used.", "method": "Plane-wave PAW DFT in our DFT code. rev-vdW-DF2 made the structures and vibrations, from starts that learned potentials proposed, and r²SCAN+rVV10, optB88-vdW and RPBE are single points on those structures. optB88-vdW is close kin to rev-vdW-DF2, so their agreement shows little, and RPBE has no dispersion, so it binds large fragments too weakly. A star marks what is adsorbed. Each fragment is alone in its cell on a clean face, where a film that grows is crowded and rough. Energies are electronic, with no zero-point energy unless they say so. The slab is Ti54Si36, with its lowest 48 atoms held, in a cell of 1.44 nm² by 25 Å, with a dipole correction. Its k-mesh is 2×2 shifted for structures and 2×2 shifted for energies, which are extrapolated from a Gaussian smearing of 0.2 eV. Each energy had a search for lower electronic states. rev-vdW-DF2's also tested for a magnet, and the other methods have spin only where it found one. Wavenumbers are with the slab held still, so by the reduced mass the stretch of a bond to one of its atoms is too low, by up to about half where that atom is much the lighter. Reactants and products are each at their lowest found, and apart, from runs that aren't among those timed here. Atoms count as bonded within 1.22 times the sum of their covalent radii plus 0.1 Å, and hollows of different stacking aren't told apart.", "search": "The learned potential PET-MAD began 18 scans and 40 guesses with the bonds half made, and refined the lowest, which it also tried at 24 other places. Another learned potential climbed from 32 copies of the lowest tops. A second search began from a low pose of Ti(CH3)Cp2* that DFT had relaxed. DFT tried 2 of the lowest paths, and a lower one may exist. Moves between sites and conformers are taken to be faster than the step. One calculator jumped between all these structures, which is the likely cause of any warning on its trajectory's energy.", "known_errors": ["Against 15 barriers of small molecules on Ru, Rh, Ir and NiAl, derived from measurements (three are those of functionals that match molecular beams, one of them RPBE), the mean absolute error was 0.41 eV (46% of the mean size) in rev-vdW-DF2, 0.50 (55%) in r²SCAN+rVV10, 0.35 (39%) in optB88-vdW and 0.16 (18%) in RPBE. On average rev-vdW-DF2 put the 7 from the gas 0.56 eV (77%) too low, the 5 splittings on the surface 0.29 eV (31%) too low and the 3 recombinations 0.28 eV (22%) too high. In rev-vdW-DF2, 29 differences between them of over 0.2 eV (0.87 on average) were 58% off, and 86% had the right sign. So rev-vdW-DF2 missed our pass mark (0.2 eV and 25%, with differences under 50% off and 85% right in sign). RPBE met it. Trends between faces are barely tested. No measured case had a halogen, a precursor or a large ligand, or was on Mo or a silicide.", "In all 26 whole reactions that were checked against tabulated enthalpies (of metal halides, carbonyls and RuO₄), all four methods put the way from the gaseous precursor to the film too far uphill, by a mean 1.6 to 1.9 eV a molecule (47% to 57% of the mean size). Their spread doesn't show this error, and how it's shared among the steps is unknown.", "A random 162 steps were searched again on PET-MAD alone, about three times as hard and from another seed. In rev-vdW-DF2 its top was over 0.1 eV lower (about 14% of a typical barrier) in 24, and that much higher in 11. Only 10 of the lower ones were converged saddles that lead to the products, and those were at most 0.5 eV lower.", "As a test of the program alone, VASP made r²SCAN+rVV10 single points on the same structures for 1099 steps of smaller fragments without spin. Its barriers differed from our DFT code's by a mean 0.004 eV (0.6% of their mean size), and by at most 0.03."], "outcome": "The top is a saddle that was converged on DFT's forces, with a negative curvature along its mode. DFT relaxations from its two sides gave the structures before and after it. Those could stop at 0.05 eV/Å, so either may be a shelf and no true minimum.", "top_above_the_reactants_eV": {"rev-vdW-DF2": 0.62, "r²SCAN+rVV10": 0.71, "optB88-vdW": 0.6, "RPBE": 0.56, "range": "0.15 eV, 24% of their mean size (0.11 eV without RPBE)"}, "reaction_energy_eV": {"rev-vdW-DF2": -0.87, "r²SCAN+rVV10": -0.93, "optB88-vdW": -0.86, "RPBE": -0.85, "range": "0.08 eV, 9% of their mean size (0.07 eV without RPBE)", "signs": "agree"}, "rates": {"about": "By transition-state theory, at kT/h over the highest in free energy of the top and the two sides, with no tunnelling, diffusion or count of equivalent paths. Where two fragments meet, a constant is per site, and is to be multiplied by both coverages. The adsorbate's atoms vibrate harmonically on a rigid slab, with imaginary modes and those under 50 cm⁻¹ raised to that, which understates the entropy of what is loosely bound.", "°C": [200, 300, 400], "forward": {"rev-vdW-DF2_zero_point_change_to_the_top_eV": -0.04, "rev-vdW-DF2_prefactor_over_the_top_at_300_°C_per_s": "1.4e+13", "log10_rate_constant_per_s": {"rev-vdW-DF2": [7.0, 8.1, 8.9], "r²SCAN+rVV10": [6.0, 7.3, 8.2], "optB88-vdW": [7.2, 8.3, 9.0], "RPBE": [7.5, 8.6, 9.3], "range": [1.5, 1.3, 1.1], "range_without_RPBE": [1.2, 1.0, 0.8]}}, "backward": {"rev-vdW-DF2_zero_point_change_to_the_top_eV": 0.01, "rev-vdW-DF2_prefactor_over_the_top_at_300_°C_per_s": "5.1e+13", "log10_rate_constant_per_s": {"rev-vdW-DF2": [-2.3, 0.6, 2.6], "r²SCAN+rVV10": [-3.9, -0.8, 1.4], "optB88-vdW": [-1.9, 0.8, 2.8], "RPBE": [-1.5, 1.2, 3.1], "range": [2.4, 2.0, 1.7], "range_without_RPBE": [2.0, 1.6, 1.4]}}}, "in_rev-vdW-DF2": {"apart": {"Ti(CH3)Cp2*": "Ti to 3 Si and 4 Ti; C to 1 Ti (×7); C to 3 Ti (×2)", "TiCp2*": "Ti to 3 Si and 3 Ti; C to 1 Ti (×4); C to 3 Ti (×2)", "CH3*": "C to 3 Ti"}, "along_the_path": {"before": {"eV_against_the_top_on_the_structures_mesh": -0.61, "parting_Ti1–C2_Å": 2.34, "bonded": "Ti to 3 Si and 4 Ti; C to 1 Ti (×6); C to 3 Ti; C to 2 Ti (×2)"}, "top": {"eV_against_the_top_on_the_structures_mesh": 0.0, "parting_Ti1–C2_Å": 3.2, "bonded": "Ti to 3 Si and 3 Ti; C to 1 Ti (×6); C to 3 Ti; H to 1 Ti; C to 2 Ti (×2)"}, "after": {"eV_against_the_top_on_the_structures_mesh": -1.4, "parting_Ti1–C2_Å": 4.73, "bonded": "Ti to 3 Si and 3 Ti; C to 3 Ti (×2); C to 1 Ti (×5); H to 1 Ti; C to 2 Ti (×2)"}}, "at_the_top": {"bonds_to_the_slab_Å": {"Ti1–Si(s)": [2.48, 2.72, 3.05], "Ti1–Ti(s)": [2.64, 2.89, 3.1], "C2–Ti(s)": [2.25], "C8–Ti(s)": [2.21], "C10–Ti(s)": [2.32, 2.46, 2.51], "H11–Ti(s)": [2.15], "C12–Ti(s)": [2.3], "C16–Ti(s)": [2.32], "C18–Ti(s)": [2.45], "C20–Ti(s)": [2.42], "C22–Ti(s)": [2.32, 2.5], "C24–Ti(s)": [2.28, 2.52]}, "own_bonds_Å": {"Ti1–C6": 2.33, "Ti1–C8": 2.5, "C6–C8": 1.47, "C8–C10": 1.55, "C10–C12": 1.49, "C6–C14": 1.43, "C12–C14": 1.39, "C16–C18": 1.43, "C18–C20": 1.4, "C20–C22": 1.44, "C16–C24": 1.46, "C22–C24": 1.45}, "bader_charge_e": -1.6, "bader_charges_e": {"Ti1": 1.18, "C2": -0.46, "C6": -0.26, "C8": -0.36, "C10": -0.46, "C12": -0.23, "C14": -0.02, "C16": -0.26, "C18": -0.12, "C20": -0.13, "C22": -0.3, "C24": -0.28}, "work_function_eV": {"clean": 4.54, "with_it": 3.74}, "d_band_centre_of_the_bonded_atoms_when_clean_eV": 0.98, "moment_of_the_cell_μB": {"clean": 1.9, "with_it": 2.2}, "largest_move_of_a_slab_atom_Å": 0.51, "wavenumbers_cm-1": "141i 70 80 109 124 127 154 163 197 215 227 230 236 249 268 291 298 312 325 417 457 524 541 556 567 568 637 723 727 747 754 769 796 807 826 853 859 879 891 915 928 976 989 994 1019 1035 1043 1058 1073 1090 1137 1180 1208 1270 1274 1309 1323 1346 1358 1368 1403 1415 2577 2724 2824 2863 2866 2913 2989 2993 2995 3011 3091 3140 3218", "structure_Å": "Ti1 0.00 0.00 1.32; C2 -1.23 -2.86 2.04; H3 -0.60 -3.61 2.56; H4 -2.27 -3.09 2.34; H5 -1.03 -1.88 2.54; C6 -0.69 1.51 2.95; H7 -0.67 0.83 3.82; C8 -1.80 1.58 2.00; H9 -2.74 1.06 2.24; C10 -1.94 3.05 1.53; H11 -2.93 3.50 1.84; C12 -0.78 3.71 2.20; H13 -0.68 4.80 2.29; C14 -0.11 2.81 3.02; H15 0.72 3.10 3.66; C16 2.43 -0.46 2.39; H17 1.63 -1.10 2.79; C18 2.64 0.92 2.69; H19 1.90 1.59 3.12; C20 3.94 1.29 2.32; H21 4.38 2.27 2.45; C22 4.63 0.13 1.82; H23 5.73 -0.02 1.88; C24 3.70 -0.98 1.88; H25 4.01 -2.04 1.99; Ti(s) 0.15 -0.41 -1.28; Ti(s) -1.94 1.51 -0.21; Ti(s) 2.90 0.45 0.30; Si(s) -1.98 -1.12 -0.19; Si(s) 0.63 1.84 -0.22; Si(s) 1.84 -1.91 -0.20; Ti(s) -0.43 -3.21 -0.03; Ti(s) -3.46 4.12 -0.15; Ti(s) -0.41 4.18 -0.02; Ti(s) 6.00 0.45 -0.24; Ti(s) 4.42 -2.23 -0.18"}}, "doubts": ["Some of these results are doubtful; see the notes after them."], "notes_on_the_results": {"doubts": ["Ti(CH3)Cp2* has no spin in r²SCAN+rVV10, which would make the slab a stronger magnet. Its energy includes rev-vdW-DF2's change with spin less the clean slab's, of -0.02 eV.", "Ti(CH3)Cp2* had the program's warning on its electronic state: unconfirmed state.", "Ti(CH3)Cp2* has a ring that lies on the slab, and holds its Ti by only one carbon, so it's well on the way to splitting.", "TiCp2* has no spin in r²SCAN+rVV10, which would make the slab a stronger magnet. Its energy includes rev-vdW-DF2's change with spin less the clean slab's, of -0.03 eV.", "TiCp2* had the program's warning on its electronic state: unconfirmed state.", "CH3* has no spin in r²SCAN+rVV10, which would make the slab a stronger magnet. Its energy includes rev-vdW-DF2's change with spin less the clean slab's, of -0.03 eV.", "CH3* had the program's warning on its electronic state: unconfirmed state.", "The top has no spin in r²SCAN+rVV10, which would make the slab a stronger magnet. Its energy includes rev-vdW-DF2's change with spin less the clean slab's, of -0.03 eV.", "The top had the program's warning on its electronic state: unconfirmed state."]}, "run_times": ["a search for a fragment's poses with the learned potential PET-MAD (115 atoms): 2,542 s on 16 vCPUs (Intel Xeon).", "a search for a step's saddles with the learned potential PET-MAD, 2 runs (115 atoms): 1,994 to 4,056 s each on 16 vCPUs (Intel Xeon).", "rev-vdW-DF2 search for a saddle and its ends in our DFT code, with the learned potential PET-MAD choosing the steps, 3 runs (115 atoms): 1,627 to 5,697 s each on 16 vCPUs (AMD EPYC, Intel Xeon).", "rev-vdW-DF2 relaxation of a slab in our DFT code (90 atoms): 550 s on 16 vCPUs (Intel Xeon).", "rev-vdW-DF2 single point on a slab in our DFT code, with a search for lower electronic states, 5 runs (90 to 115 atoms): 33 to 2,634 s each on 16 vCPUs (AMD EPYC, Intel Xeon).", "r²SCAN+rVV10 single point on a slab in our DFT code, with a search for lower electronic states, 2 runs (90 to 115 atoms): 152 to 279 s each on 16 vCPUs (AMD EPYC, Intel Xeon).", "optB88-vdW single point on a slab in our DFT code, with a search for lower electronic states, 2 runs (90 to 115 atoms): 1,106 to 1,746 s each on 16 vCPUs (Intel Xeon).", "RPBE single point on a slab in our DFT code, with a search for lower electronic states, 2 runs (90 to 115 atoms): 1,398 to 3,039 s each on 16 vCPUs (Intel Xeon).", "searches for saddles and their ends with a learned potential, and not DFT (115 atoms): 63 s on one shared H100.", "rev-vdW-DF2 force constants of an adsorbate by finite differences in our DFT code, 5 runs (115 atoms): 1,071 to 2,258 s each on 16 vCPUs (AMD EPYC, Intel Xeon)."]}